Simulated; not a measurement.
{"series": "Selective deposition: HfCp₂Cl₂ [dichlorobis(cyclopentadienyl)hafnium], after each inhibitor, on two surfaces. The first is bare W(110), and the second is amorphous Si₃N₄ with 4.3 NH₂ and 4.3 NH per nm²", "what_changes": "the inhibitor", "about": "These values are gathered from the members' own records, and the series may have further members that aren't given here. A pair of members is compared in the methods that have both. The methods disagree on it if two put it in opposite orders, each by more than any stated margin, and it's otherwise too close to tell if one is within that margin. Signs are counted likewise. A percentage is null where the mean size is within the margin. Agreement between methods doesn't show that they're right.", "quantities": [{"quantity": "the inhibitor's binding energy on the first clean surface less that on the second, in eV, which is negative where the first binds it more strongly", "methods_and_checks": ["Plane-wave PAW DFT, on periodic slabs. Learned potentials quenched any glass and proposed the poses and paths, and r²SCAN+rVV10 refined the lowest, so it gives the structures, bond lengths and charges. The other functionals' energies are single points on those structures, with hybrids only where the slab has a gap. A lower pose or path may exist, and only a few sorts of first reaction were searched. This method's transition states missed our check against measurements: r²SCAN+rVV10 put 18 of 19, mostly of small molecules on silicon and metals, lower against the gas than experiments do, and was off by 0.38 eV on average (76% of their mean size, or 3.7 decades in a rate at 250 °C), and rev-vdW-DF2 by 0.30 eV (59%). A second check judged r²SCAN+rVV10's mean errors by pass marks that we fixed beforehand. Its measurements are mostly of small molecules, and its desorptions mostly of weakly bound ones, near 200 K. The 55 free-energy barriers to desorption from metals were 22% off, mostly too high, which passes, but is no better than guessing one value for all (rev-vdW-DF2 was 30% off, mostly too low, and misses). Without Au and Ag r²SCAN+rVV10's error is 32%, which would miss. The 31 on bare oxides and graphite were 18% off, which passes (rev-vdW-DF2 was 29% off, and misses). The 20 prefactors of desorption were 1.5 decades off, mostly too high, which only just passes, but is no better than guessing one value for all. The 16 free-energy barriers to a first reaction on metals were 26% off, mostly too low, which misses (rev-vdW-DF2 was 26% off, mostly too low, and misses). The 14 free-energy barriers to a layer's decomposition on metals were 51% off, mostly too high, which misses, and is no better than guessing one value for all (rev-vdW-DF2 was 50% off, and misses). The worst was four times too high, in a perfect layer that left its fragments no free site, and 3 more layers gave no value. The 10 chances that a precursor reacts at a collision were 4.2 decades off, too high in 8, which misses, and is no better than guessing one value for all (rev-vdW-DF2 was 4.0 decades off, too high in 8, and misses). About half of those references are our estimates from the dose that saturates a face, whereas the calculation is for its best site. The 12 chances that H₂ or CH₄ reacts at a collision with a metal were 1.6 decades off, too high in 12, which passes (rev-vdW-DF2 was 1.0 decades off, too high in 10, and passes). The 43 full layers' densities were 27% off, which misses. On metals the outcome was right for 42 of 43 molecules that react on heating, and 18 of 27 that leave whole, which misses. Another 5 of its slowest cases hadn't ended. No rate was checked for a precursor of Mo, Ru or Hf, on a native oxide, or for any precursor on a layer. These are calculated steps on ideal slabs, and no forecast of whether or where a film grows, even where the methods agree. A rule that we built on such steps called 22 of 50 published cases of selective deposition rightly (44%), where always saying “no selectivity” gets 25."], "members": [{"member": "AcOH [acetic acid]", "note": "Its binding on W(110) has these doubts. The bound molecule has a bond far longer than in the gas (C–O, by 21%), so it's only loosely called whole.", "r²SCAN+rVV10": -1.1, "rev-vdW-DF2": -0.89, "optB88-vdW": -0.79}, {"member": "BuSH [butanethiol]", "r²SCAN+rVV10": -1.39, "rev-vdW-DF2": -1.16, "optB88-vdW": -0.95}, {"member": "Hacac [acetylacetone (enol)]", "r²SCAN+rVV10": -2.4, "rev-vdW-DF2": -1.94, "optB88-vdW": -1.57}, {"member": "SiMe₂(NMe₂)₂ [bis(dimethylamino)dimethylsilane]", "r²SCAN+rVV10": -1.19, "rev-vdW-DF2": -0.94, "optB88-vdW": -0.69}, {"member": "SiMe₃(NMe₂) [(dimethylamino)trimethylsilane]", "r²SCAN+rVV10": -0.67, "rev-vdW-DF2": -0.47, "optB88-vdW": -0.28}, {"member": "aniline", "r²SCAN+rVV10": -2.79, "rev-vdW-DF2": -2.38, "optB88-vdW": -1.93}], "agreement": {"margin": 0.05, "all methods": {"on_each_member's_sign": {"agree": 6, "disagree": 0}, "on_each_pair's_order": {"agree": 14, "disagree": 1}}, "rev-vdW-DF2 against r²SCAN+rVV10": {"on_each_member's_sign": {"agree": 6, "disagree": 0}, "on_each_pair's_order": {"agree": 14, "disagree": 0, "too_close_to_tell": 1}, "mean_difference": 0.293, "mean_absolute_difference_as_percent_of_the_mean_size": 18.4, "mean_absolute_difference_in_changes_between_members_as_percent_of_their_mean_size": 13.1}, "optB88-vdW against r²SCAN+rVV10": {"on_each_member's_sign": {"agree": 6, "disagree": 0}, "on_each_pair's_order": {"agree": 14, "disagree": 1}, "mean_difference": 0.555, "mean_absolute_difference_as_percent_of_the_mean_size": 34.9, "mean_absolute_difference_in_changes_between_members_as_percent_of_their_mean_size": 28.1}}}]}